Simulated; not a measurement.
{"formula": "OsGa2", "space_group": "Fddd", "property": "band gap", "method": {"name": "HSE06, without phonons or spin–orbit coupling, but for the values that name the coupling", "program": "dft"}, "notes": ["HSE06's band edges were sought on its k-mesh, at points where the ground state's bands lie at or near their edges, and where its own levels pointed to a narrower gap. So a place that symmetry doesn't fix is usually taken from those bands, and is only rough.", "The change that spin–orbit coupling makes to the gap is from HSE06 made self-consistent with it.", "Coordinates of k are in the reciprocal axes of the conventional cell."], "caution": "The crystal's structure or ground state is in some doubt; see the notes after the results.", "values": {"band_gap_eV": 1.29, "gap_type": "indirect", "valence_top_at": "Γ", "conduction_bottom_at": "near k = (0.6, 0.05, 0)", "least_direct_gap_eV": 1.58, "least_direct_gap_at": "zone-boundary point k = (0.5, 0.5, 0.5)", "band_gap_with_spin_orbit_eV": 1.21, "least_direct_gap_with_spin_orbit_eV": 1.35}, "structure": {"origin_choice": 2, "cell": {"a": 4.718, "b": 8.256, "c": 8.706}, "sites": [["Os", "8a", 0.125, 0.125, 0.125], ["Ga", "16f", 0.125, 0.4577, 0.125]], "relaxed_in": "r²SCAN", "starting_structure": "a calculated one from the Materials Project"}, "ground_state": {"method": "r²SCAN", "program": "dft", "energy_above_hull_meV_per_atom": 60, "band_gap_eV": 0.91, "band_gap_with_spin_orbit_eV": 0.85, "magnetic_order": "none"}, "notes_on_the_results": {"notes": ["The remaining notes are on the crystal's structure and ground state.", "Learned potentials relaxed some other structures of this formula and put them higher, and DFT didn't calculate them, so one may still be lower."], "on_the_method": {"known_error": "In our tests on 13 compounds of Ru, Rh or Os without moments, to which it gave under 2.3 eV, HSE06's gap was always wider than the measured one, by 0.35 eV on average."}}, "run_times": {"this_property": ["HSE06 single point with band energies, 2 runs (6 atoms): 8 s (45 k-points, bands at 2 k-points) and 17 s (6×6×6 k-mesh, bands at 5 k-points) on 16 vCPUs (AMD EPYC).", "HSE06+SOC single point with band energies (6 atoms, 45 k-points, bands at 2 k-points): 39 s on 16 vCPUs (AMD EPYC).", "Together these used 17 vCPU-minutes."]}}